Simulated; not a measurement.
{"formula": "CdSe", "space_group": "P6_3mc", "property": "the electronic and static permittivities, Born charges and optical vibrations at Γ", "method": {"name": "the dielectric response, starting from the crystal as relaxed in LDA", "program": "our DFT code", "run_in": "LDA", "as_run": ["Our DFT code calculated the response to a field and the vibrations at Γ by perturbation theory in LDA, for the relaxed crystal. The k-mesh may be coarse for the vibrations. It wasn't refined further, since a small error in their forces would change the static permittivity by under 4%."], "by_quantity": ["birefringence: LDA, of the electrons alone, at long wavelengths; in size", "refractive index: LDA, of the electrons alone, at long wavelengths"], "in_general": "Perturbation theory gives the electronic permittivity and, except in most magnets, the Born charges. Where it can't take the ground state's functional, another stands in. Harmonic vibrations give the ions' part. Against measurements, r²SCAN's electronic permittivity was typically 5% off (HSE06's 2%), at worst 31% high or 66% low, and the top frequency 3%. Across 120 crystals, r²SCAN's static permittivity was typically 4% off below 20, and 21% above. Our DFT code gives the electrons' response and force constants. A repeat uses VASP. Our own scripts take slopes where runs give only forces or Berry phases, impose symmetry and sum rules, find the modes, and apply Gonze and Lee's formulas.", "caveats": ["In our tests r²SCAN's ε∞ was 7% above measurement in GaAs, but 29% in Cu₂O, whose band edge has d states."]}, "notes": ["Our DFT code calculated the response to a field and the vibrations at Γ by perturbation theory in LDA, for the relaxed crystal. The k-mesh may be coarse for the vibrations. It wasn't refined further, since a small error in their forces would change the static permittivity by under 4%."], "caution": "Some of these results are doubtful; see the notes after them.", "structure": {"cell": {"a": 4.249, "c": 6.939}, "sites": [["Cd", "2b", "1/3", "2/3", 0], ["Se", "2b", "1/3", "2/3", 0.3755]], "relaxed_in": "LDA", "starting_structure": "a measured one from the Crystallography Open Database"}, "values": {"electronic_permittivity": 8.19, "static_permittivity": 11.1, "refractive_index": 2.862, "birefringence": 0.003, "lowest_optical_vibration_at_Γ_in_cm⁻¹": 33, "highest_vibration_at_Γ_without_the_longitudinal_shift_in_cm⁻¹": 192, "highest_vibration_at_Γ_with_the_longitudinal_shift_in_cm⁻¹": 205}, "notes_on_the_results": {"notes": ["Electronic permittivity ε∞, with the ions held: 8.19 in the plane of a and b and 8.21 along c, with a mean of 8.19. Well below the gap and above the vibrations, the mean gives a refractive index of 2.862, and the birefringence is 0.003, with the higher index for a field along c. In LDA, whose gaps are usually too narrow, the least direct gap is only 0.46 eV, so the index and the figures that follow from it may be too large. In our tests r²SCAN's ε∞ was 7% above measurement in GaAs, but 29% in Cu₂O, whose band edge has d states.", "Born charges in e, as means over directions: Cd +2.15, Se −2.15. For a shift and a field along c they are +2.23 and −2.23.", "Static permittivity, with the ions free and the cell held: 11.0 in the plane of a and b and 11.5 along c, with a mean of 11.1. Of the 2.94 that the ions add to the mean, 1.85 comes from the vibration at 177 cm⁻¹ (kinetic energy 59% Se and 41% Cd) and 1.09 from that at 173 cm⁻¹ (59% Se and 41% Cd). The polar vibrations' mean frequency, weighted by what each adds and taken over inverse squares, is 176 cm⁻¹.", "Optical vibrations at Γ, without the longitudinal shift, in cm⁻¹: 33 (×2), 125, 173*, 177* (×2), 180 (×2), 192. Those marked * are infrared-active. The lowest one's kinetic energy is 64% Cd and 36% Se, and the highest one's 85% Se and 15% Cd. With the field that a long polar wave brings, the highest frequency in any direction is 205 cm⁻¹, and that vibration's kinetic energy is 59% Se and 41% Cd."], "on_the_method": {"caveats": ["In LDA, whose gaps are usually too narrow, the least direct gap is only 0.46 eV, so the index and the figures that follow from it may be too large."]}}, "run_times": {"this_calculation": ["Our DFT code, LDA DFPT Γ-point phonons, permittivity and Born charges with their ground state (4 atoms, 486 k-points, 3,240-point non-uniform k-mesh for the field's response in a reduced basis): 3.4 min on 4 vCPUs (Intel Xeon)."]}}